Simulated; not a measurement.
{"formula": "Y4TiIr5", "space_group": "P4/mmm", "property": "Mössbauer parameters", "of": {"nucleus": "193Ir"}, "method": {"name": "r²SCAN", "program": "dft", "known_error": "These runs use's own PAW data, which differ from the ground state's."}, "notes": ["Spin–orbit coupling is left out, which can move the gradients at and beside Ir. In our tests it moved some heavy elements' by next to nothing, and Bi's in Bi₂Se₃ by over half."], "structure": {"cell": {"a": 3.253, "c": 17.808}, "sites": [["Y", "2g", 0, 0, 0.193], ["Y", "2g", 0, 0, 0.3976], ["Ti", "1a", 0, 0, 0], ["Ir", "1d", 0.5, 0.5, 0.5], ["Ir", "2h", 0.5, 0.5, 0.0803], ["Ir", "2h", 0.5, 0.5, 0.2936]], "relaxed_in": "r²SCAN", "starting_structure": "a guess, made by putting other elements into a known structure and scaling its cell"}, "values": {"sites": {"Ir1": {"isomer_shift_mm_per_s": 1.48, "quadrupole_splitting_mm_per_s": 2.86, "Vzz_1e21_V_per_m2": 18.6, "asymmetry": 0, "Vzz_axis": "along c"}, "Ir2": {"isomer_shift_mm_per_s": 1.07, "quadrupole_splitting_mm_per_s": -2.31, "Vzz_1e21_V_per_m2": -15.0, "asymmetry": 0, "Vzz_axis": "along c (towards a neighbouring Ir)"}, "Ir3": {"isomer_shift_mm_per_s": 1.48, "quadrupole_splitting_mm_per_s": 2.79, "Vzz_1e21_V_per_m2": 18.1, "asymmetry": 0, "Vzz_axis": "along c"}}, "mean_isomer_shift_mm_per_s": 1.32}, "ground_state": {"method": "r²SCAN", "program": "dft", "energy_above_hull_meV_per_atom": 90, "magnetic_order": "none"}, "notes_on_the_results": {"notes": ["The parameters are for atoms at rest. Velocities are for the γ ray of 73 keV. The splitting has the sign of eQVzz, for the ground level's tabulated quadrupole moment Q of +751 mb (Stone, IAEA, INDC(NDS)-0833, 2021). A site's number counts its element's sites in the structure's order.", "By Löwdin's projections in the DFT code, Ir1's d orbitals hold 8.14 electrons, and dxy + dx²−y² − (dxz + dyz)/2 − dz² is −0.09, with z along the axis of Vzz; Ir2's d orbitals hold 8.07 electrons, and dxy + dx²−y² − (dxz + dyz)/2 − dz² is −0.11, with z along the axis of Vzz; Ir3's d orbitals hold 8.13 electrons, and dxy + dx²−y² − (dxz + dyz)/2 − dz² is −0.09, with z along the axis of Vzz. These counts move charge from anions to cations, so they compare only between sites with like neighbours, and to about 0.03 electron. A positive imbalance makes Vzz more positive, but uneven p orbitals, which aren't counted, often outweigh it.", "The isomer shift is against Ir metal, from the density at the nucleus by a straight line that is fitted to the measured shifts of 7 sites. So few sites make the known error itself unsure, and five of them are complex ions, which we calculated in salts of our own choice."]}, "run_times": {"this_property": ["r²SCAN single point with electric field gradients (10 atoms, 2,028 k-points): 50 s on 4 vCPUs (Intel Xeon).", "r²SCAN single point with electric field gradients on a coarser k-mesh as a check (10 atoms, 1,024 k-points): 36 s on 4 vCPUs (Intel Xeon).", "r²SCAN single point (10 atoms, 484 k-points): 24 s on 4 vCPUs (AMD EPYC).", "Together these used 7.3 vCPU-minutes."]}}